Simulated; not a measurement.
{"formula": "CsSrVBr6", "space_group": "P312", "property": "magnetic ground state among collinear orders", "method": {"name": "r²SCAN+U+rVV10 (U = 1 eV on V)", "program": "dft", "known_error": "On oxides and halides with a U in our tests, it told rightly whether a magnet has a net moment or is an antiferromagnet in 158 of 184, missed measured ordered moments by 0.3 μB on average, and gave an order to 10 of 11 that really have none. Its competing phases and elements may have used any of our builds. Put on one zero, their energies agreed within 0.13 meV per atom in nine of ten, but about one magnetic run in fifty ended in another state."}, "notes": ["The moments are spins alone, and a site's is that within a sphere whose radius is about 0.4 of its atom's shortest bond.", "In our tests on five chlorides and bromides, the gap in r²SCAN with a U was up to 1.5 eV too narrow."], "caution": "Some of these results are doubtful; see the notes after them.", "values": {"magnetic_order": "ferromagnetic", "kind_of_order_is_decided_in_this_method": false, "net_moment_μB_per_formula_unit": 2.0, "magnetisation_T": 0.065, "site_moments_μB": {"V": 1.86}}, "structure": {"cell": {"a": 7.327, "c": 7.702}, "sites": [["Cs", "1a", 0, 0, 0], ["Sr", "1d", "1/3", "2/3", 0.5], ["V", "1f", "2/3", "1/3", 0.5], ["Br", "6l", 0.3859, 0.0473, 0.6956]], "relaxed_in": "r²SCAN+U+rVV10 (U = 1 eV on V)", "starting_structure": "a calculated one from the Alexandria database"}, "ground_state": {"method": "r²SCAN+U+rVV10", "program": "dft", "energy_above_hull_meV_per_atom": 91}, "notes_on_the_results": {"notes": ["The magnetic order is undecided, since the lowest states are too close to rank with confidence. One of them has opposed spins and no net moment, and the values are for another. The spins lie 7.3 Å or more apart and hardly couple, so they would be paramagnetic at all but the lowest temperatures.", "This is the lowest state found from five collinear starts. With the full k-points, and relaxed only where that promised a gain, the best other state, in which the share of V–V pairs that are opposed is none at 7.33 Å and all at 7.70 Å, lies within 0.1 meV per V of it.", "The electrons with a U may settle in several states, and this is the lowest that a search found in this cell."]}}